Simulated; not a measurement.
{"formula": "Ag2Mo2O7", "space_group": "P-1", "property": "orbital make-up of the electronic states", "method": {"name": "r²SCAN, with Löwdin's projections of the states", "program": "our DFT code", "known_error": "In our tests on 61 crystals, our DFT code and VASP agreed within 0.05 eV on a centre and 1 point on a share nine times in ten, but another choice of orbitals often changes a share by 10 to 60% of itself, and typically moves a centre by 0.1 eV, or by 0.3 for an early metal's d and 0.7 for a metal's p."}, "notes": ["Our DFT code projects the states on free atoms' orbitals, made orthogonal by Löwdin's method, and our own script averages over energy, so counts and shares are approximate.", "A shell's centre is the mean energy of the middle 80% of its filled states, over all its element's atoms, and its marks are the means around their 10% and 90% points. Its count includes its share of the bonds, so a formally empty shell has one too.", "What a shell has below the lowest energy that is counted, as in the 2s bands of N, O and F, is left out, so its count can be short.", "Energies are from the valence-band top, and states are counted down to −12 eV. A shell may have gaps between its marks, so its centre is a mean and needn't be a level. Weight in a distant band can pull a mark far out, and the centre too.", "The shares of the highest filled and the lowest empty state are means over any states that are degenerate with them. Those within 0.3 eV can differ, since a flatter band nearby can outweigh that state.", "The rest of the states lies in shells that aren't named, such as most elements' outer s, or in no orbital, as between the atoms. Most metals' empty p shells aren't projected on, so their neighbours' counts and shares take in part of that weight.", "The remaining notes are on the crystal's structure and ground state.", "r²SCAN puts Cu's and Ag's filled d levels too high, so such a compound's gap is typically 0.8 to 1.5 eV too narrow, and can close."], "structure": {"cell": {"a": 6.07, "b": 7.523, "c": 7.672, "alpha": 111.51, "beta": 92.5, "gamma": 113.14}, "sites": [["Ag", "2i", 0.2061, 0.2135, 0.2255], ["Ag", "2i", 0.2266, 0.7286, 0.5428], ["Mo", "2i", 0.2408, 0.7295, 0.0433], ["Mo", "2i", 0.3293, 0.3247, 0.7472], ["O", "2i", 0.075, 0.3789, 0.8928], ["O", "2i", 0.1388, 0.7502, 0.8383], ["O", "2i", 0.1669, 0.0537, 0.6667], ["O", "2i", 0.2501, 0.3902, 0.5647], ["O", "2i", 0.3571, 0.6409, 0.2682], ["O", "2i", 0.374, 0.9904, 0.2174], ["O", "2i", 0.4955, 0.3347, 0.0329]], "relaxed_in": "r²SCAN", "starting_structure": "a measured one from the Crystallography Open Database"}, "values": {"filled_shells": {"Ag 4d": {"electrons_per_atom": 9.8, "centre_eV": -1.55, "lower_mark_eV": -3.5, "upper_mark_eV": -0.5}, "Mo 4d": {"electrons_per_atom": 3.4, "centre_eV": -4.98, "lower_mark_eV": -6.4, "upper_mark_eV": -2.2}, "O 2p": {"electrons_per_atom": 4.8, "centre_eV": -3.51, "lower_mark_eV": -5.9, "upper_mark_eV": -1.2}}, "shares_within_0.3_eV_of_the_valence_band_top_percent": {"Ag 4d": 57, "O 2p": 36, "Mo 4d": 3, "the rest": 4}, "shares_within_0.3_eV_of_the_conduction_band_bottom_percent": {"Mo 4d": 60, "O 2p": 25, "Ag 4d": 2, "the rest": 13}, "shares_of_the_highest_filled_state_percent": {"Ag 4d": 55, "O 2p": 38, "Mo 4d": 3, "the rest": 4}, "shares_of_the_lowest_empty_state_percent": {"Mo 4d": 64, "O 2p": 16, "Ag 4d": 1, "the rest": 19}}, "ground_state": {"method": "r²SCAN", "program": "our DFT code", "energy_above_hull_meV_per_atom": 0, "magnetic_order": "none"}, "run_times": {"this_property": ["Our DFT code, r²SCAN single point with density of states (22 atoms, 80 k-points, 720-point k-mesh for the density of states): 66 s on 16 vCPUs (AMD EPYC)."]}}